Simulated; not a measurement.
{"formula": "K6AuCl5", "space_group": "C2/m", "property": "refractive index and optical absorption", "method": {"name": "r²SCAN+rVV10 by independent particles, moved to HSE06's gap, without excitons, local fields, phonons or spin–orbit coupling", "program": "dft", "known_error": "In our tests on 54 crystals with direct gaps over 1.2 eV, it missed the refractive index measured below the gap by 3% on average, while Abbe numbers were about a quarter too high, and absorption near the edge was often only half the measured."}, "notes": ["The onsets rest on HSE06's gap, which is too narrow in such halides, and leave out excitons, which lower a real edge and so take back part of that error. In our tests on five, that gap lay from 1.5 eV under the measured edge of absorption to 0.3 above it.", "Coordinates of k are in the reciprocal axes of the conventional cell.", "The remaining notes are on the crystal's structure and ground state.", "In our tests on compounds of Rh, Ir, Pd, Pt or Au with oxygen or a halogen, the gap in r²SCAN+rVV10 was typically 30 to 50% narrower than HSE06's, which may itself be too wide.", "With spin–orbit coupling a gap in r²SCAN+rVV10 is usually too narrow, so it needn't be nearer the real one than the gap without."], "caution": "Some of these results are doubtful; see the notes after them.", "structure": {"cell": {"a": 7.711, "b": 13.349, "c": 7.708, "beta": 109.51}, "sites": [["K", "4i", 0.2579, 0, 0.7447], ["K", "8j", 0.2434, 0.3284, 0.7453], ["Au", "2a", 0, 0, 0], ["Cl", "2d", 0, 0.5, 0.5], ["Cl", "4g", 0, 0.3331, 0], ["Cl", "4h", 0, 0.1643, 0.5]], "relaxed_in": "r²SCAN+rVV10", "starting_structure": "a calculated one from the Alexandria database"}, "values": {"refractive_index_at_long_wavelengths": 1.67, "electronic_permittivity": 2.79, "refractive_index_at_589_nm": 1.71, "birefringence_at_long_wavelengths": 0.001, "birefringence_at_589_nm": 0.001, "abbe_number": 23, "onset_of_direct_absorption_at_1_per_μm_eV": 4.81, "onset_above_band_gap_eV": 0.03, "onset_of_direct_absorption_at_10_per_μm_eV": 4.86, "direct_absorption_at_589_nm_per_μm": 0, "efficiency_of_an_ideal_solar_cell_0.5_μm_thick_by_direct_absorption_percent": 0.0}, "ground_state": {"method": "r²SCAN+rVV10", "program": "dft", "energy_above_hull_meV_per_atom": 30, "magnetic_order": "none"}, "notes_on_the_results": {"notes": ["Every transition is moved up by 0.33 eV, which makes the least direct gap 4.81 eV, as in HSE06. The band gap in HSE06 is 4.78 eV, and without phonons nothing is absorbed between the two.", "The transition across r²SCAN+rVV10's least direct gap, at the zone-boundary point k = (0, 0, 0.5), is allowed: its Kane energy 2|p|²/m is 2.70 eV, as a mean over polarisations.", "The polarisations' onsets lie close together: their spread, from where one reaches 1 per μm to where all do, is 0.01 eV.", "Up to 12 eV, the mean ε₂, smoothed by 0.1 eV, has 5 peaks, of which the lowest in energy and the most prominent are 3.9 at 5.0 eV, 4.5 at 5.4 eV, 2.8 at 6.2 eV and 2.8 at 8.9 eV.", "Spin–orbit coupling, which is left out, narrows the least direct gap by 0.12 eV, and may move the onsets by as much."]}, "run_times": {"this_property": ["HSE06 single point with band energies (12 atoms, 20 k-points, bands at 7 k-points): 11 s on 16 vCPUs (AMD EPYC).", "r²SCAN+rVV10 single point with independent-particle optics (12 atoms, 60 k-points, 120 bands, k·p interpolation between the k-points): 84 s on 4 vCPUs (Intel Xeon).", "r²SCAN+rVV10 single point with independent-particle optics (12 atoms, 60 k-points, 1 k-point for the optics, 32 empty bands): 51 s on 4 vCPUs (Intel Xeon).", "Together these used 12 vCPU-minutes."]}}